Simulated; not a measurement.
{"fragment": "CH3CH(CH3)CH3", "formula": "C4H10", "face": "RuAl(100)", "about": "Part of a network of reactions for the thermal atomic layer deposition of RuAl on itself. The slab was cut from the crystal at rev-vdW-DF2's lattice (a = 2.993 Å), and is 8.8 Å thick, with its lowest 57% of atoms held and Al outermost. In rev-vdW-DF2 it had the lowest surface energy of 8 endings of 5 low-index faces that aren't polar, each in its smallest cell, at chemical potentials midway between those of the film's equilibria with its two neighbouring solids. In rev-vdW-DF2's tests of this slab with Cl, CO and an adatom, a finer k-mesh than the energies' moved an energy of adsorption by up to 0.02 eV (0.9%), a wider cell (where the site was the same) by 0.02 eV (0.9%), and more held layers by 0.02 eV (1.2%), where the percentages are of those energies' mean size.", "method": "Plane-wave PAW DFT. rev-vdW-DF2 made the structures and vibrations, from starts that learned potentials proposed, and r²SCAN+rVV10, optB88-vdW and RPBE are single points on those structures. optB88-vdW is close kin to rev-vdW-DF2, so their agreement shows little, and RPBE has no dispersion, so it binds large fragments too weakly. A star marks what is adsorbed. Each fragment is alone in its cell on a clean face, where a film that grows is crowded and rough. Energies are electronic, with no zero-point energy unless they say so. The slab is Al48Ru36, with its lowest 48 atoms held, in a cell of 1.07 nm² by 27.5 Å, with a dipole correction. Its k-mesh is 2×2 shifted for structures and 3×3 for energies, which are extrapolated from a Gaussian smearing of 0.2 eV. Each energy had a search for lower electronic states. rev-vdW-DF2's also tested for a magnet, and the other methods have spin only where it found one. Free molecules and solids were relaxed in rev-vdW-DF2 too, in cells and meshes of their own, and each method has one cutoff for them and the slab. Atoms count as bonded within 1.22 times the sum of their covalent radii plus 0.1 Å, and hollows of different stacking aren't told apart. Wavenumbers are with the slab held still, so by the reduced mass the stretch of a bond to one of its atoms is too low, by up to about half where that atom is much the lighter.", "search": "The learned potential PET-MAD relaxed 112 starts, which were made by docking it at random sites. It then tried 64 changes to the lowest. Another learned potential relaxed 144 more starts. DFT relaxed 5 of the proposed structures.", "known_errors": ["Against 9 binding energies of H, O and small molecules on Ru, Rh and Ir, derived from measurements, the mean absolute error was 0.33 eV (29% of the mean size) in rev-vdW-DF2, 0.49 (43%) in r²SCAN+rVV10, 0.33 (29%) in optB88-vdW and 0.29 (25%) in RPBE. In rev-vdW-DF2, all of them were too strong. RPBE's error is mostly that of NH₃ and two alkanes, which it binds too weakly or not at all. In rev-vdW-DF2, 7 differences between them of over 0.2 eV (0.61 on average) were 25% off, and 100% had the right sign. So rev-vdW-DF2 missed our pass mark (0.2 eV and 25%, with differences under 50% off and 85% right in sign). Trends between faces are barely tested. No measured case had a halogen, a precursor or a large ligand, or was on Mo or a compound.", "A random 75 early fragments were searched again, about three times as hard and from another seed. In rev-vdW-DF2 that found a state over 0.1 eV lower (3% of a mean formation energy) in 6 of them, by at most 0.8 eV. The larger ones among them had had about 50 to 65 starts on PET-MAD, where later ones have 112."], "adsorption_energy_eV": {"reaction": "CH3CH(CH3)CH3(g) → CH3CH(CH3)CH3*", "rev-vdW-DF2": -0.37, "r²SCAN+rVV10": -0.38, "optB88-vdW": -0.44, "RPBE": 0.13, "range": "0.57 eV, 173% of their mean size (0.07 eV without RPBE)", "signs": "differ, but only by RPBE's"}, "formation_energy_eV": {"reaction": "4 CH4(g) → CH3CH(CH3)CH3* + 3 H2(g)", "rev-vdW-DF2": 1.53, "r²SCAN+rVV10": 1.78, "optB88-vdW": 1.46, "RPBE": 2.5, "range": "1.04 eV, 57% of their mean size (0.32 eV without RPBE)", "signs": "agree"}, "desorption": {"about": "Whole, by detailed balance with an ideal gas, assuming that every collision sticks with no barrier, on 15 sites a nm². It may react sooner. The adsorbate's atoms vibrate harmonically on a rigid slab, with imaginary modes and those under 50 cm⁻¹ raised to that, which understates the entropy of what is loosely bound.", "°C": [200, 300, 400], "rev-vdW-DF2_zero_point_change_on_adsorbing_eV": -0.01, "free_energy_of_adsorption_at_10_Pa_eV": {"rev-vdW-DF2": [0.71, 0.92, 1.13], "r²SCAN+rVV10": [0.7, 0.91, 1.12], "optB88-vdW": [0.63, 0.84, 1.05]}, "log10_rate_constant_per_s": {"rev-vdW-DF2": [11.6, 12.1, 12.4], "r²SCAN+rVV10": [11.5, 12.0, 12.4], "optB88-vdW": [10.7, 11.4, 11.8], "range": [0.9, 0.7, 0.6]}, "unbound_at_this_structure_or_too_weakly_bound_for_a_rate_in": ["RPBE"]}, "in_rev-vdW-DF2": {"bonded": "no bond to the slab", "bonds_to_the_slab_Å": "none, and the nearest contact is 2.24 Å", "own_bonds_Å": {"C1–C5": 1.53, "C5–C7": 1.53, "C5–C11": 1.53}, "bader_charge_e": -0.09, "bader_charges_e": {"C1": 0.02, "C5": 0.09, "C7": 0.02, "C11": 0.02}, "work_function_eV": {"clean": 3.36, "with_it": 3.17}, "largest_move_of_a_slab_atom_Å": 0.01, "wavenumbers_cm-1": "25 31 39 63 65 72 212 252 254 360 361 432 786 882 883 928 952 954 1147 1147 1169 1264 1265 1345 1348 1375 1423 1429 1429 1448 1449 1458 2705 2919 2922 2927 2981 2985 2988 2990 2993 2995", "structure_Å": "C1 0.00 0.00 3.77; H2 0.11 0.06 4.87; H3 0.97 0.26 3.33; H4 -0.73 0.76 3.46; C5 -0.44 -1.40 3.35; H6 -0.54 -1.38 2.23; C7 0.60 -2.46 3.69; H8 1.58 -2.21 3.24; H9 0.74 -2.52 4.78; H10 0.30 -3.45 3.33; C11 -1.82 -1.75 3.90; H12 -2.15 -2.74 3.54; H13 -2.58 -1.01 3.60; H14 -1.80 -1.78 5.00"}, "run_times": ["a search for a fragment's poses with the learned potential PET-MAD (98 atoms): 631 s on 16 vCPUs (AMD EPYC).", "relaxations with a learned potential, and not DFT (98 atoms): 16 s on one shared H100.", "rev-vdW-DF2 relaxation of a slab, 6 runs (84 to 98 atoms): 28 to 310 s each on 16 vCPUs (AMD EPYC).", "rev-vdW-DF2 single point on a slab, with a search for lower electronic states, 3 runs (84 to 98 atoms): 16 to 434 s each on 16 vCPUs (AMD EPYC).", "r²SCAN+rVV10 single point on a slab, with a search for lower electronic states, 2 runs (84 to 98 atoms): 105 to 153 s each on 16 vCPUs (AMD EPYC).", "optB88-vdW single point on a slab, with a search for lower electronic states, 2 runs (84 to 98 atoms): 30 to 74 s each on 16 vCPUs (AMD EPYC).", "RPBE single point on a slab, with a search for lower electronic states, 2 runs (84 to 98 atoms): 25 to 54 s each on 16 vCPUs (AMD EPYC).", "rev-vdW-DF2 force constants of an adsorbate by finite differences in the DFT code, 3 runs (98 atoms): 512 to 630 s each on 16 vCPUs (AMD EPYC)."]}